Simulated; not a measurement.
{"formula": "BiRhSe", "space_group": "P2_13", "property": "point defect", "of": {"defect": "interstitial H"}, "method": {"name": "r²SCAN supercell at one k-point, searched from several starting structures in PBEsol, corrected for its size, and set against HSE06's band edges", "program": "VASP 6.6.1, with our DFT code for the band edges and the permittivity, and pydefect 0.10.1 for the correction", "known_error": "Hydrogen's levels were 0.07 eV from measured ones on average in eight semiconductors; formation energies were 0.5 eV off for Schottky and Frenkel pairs, nearly all in halides, and a like calculation of neutral oxygen vacancies was 0.8 eV off."}, "notes": ["This method can miss carriers that trap themselves on low-spin Co in its oxides, so it may miss one on Rh here, and a shallow level may in truth be deep.", "H₂ is taken as no richer than at 1000 K and 1 bar, and all else is at 0 K.", "Only a few of its possible places were calculated, so a lower one may have been missed. Only the nearest neighbours are listed, so longer bonds may be left out.", "The remaining notes are on the crystal's structure and ground state.", "The ground state's two gaps alone don't show whether spin–orbit coupling has inverted the bands.", "Without spin–orbit coupling, the gap in r²SCAN of a compound of Pb, Bi or Po can be far wider than the real one, as it is in PbTe and Bi₂Te₃.", "With spin–orbit coupling a gap in r²SCAN is usually too narrow, unless the bands are inverted, so it needn't be nearer the real one than the gap without."], "values": {"host_band_gap_eV": 0.7, "stable_charges": [1, 0], "transition_levels": [{"charges": "+1/0", "above_valence_band_eV": 0.68, "below_conduction_band_eV": 0.02, "kind": "shallow donor"}], "formation_energy_with_fermi_level_at_valence_band_top_eV": {"+1": 0.77, "0": 1.45}, "formation_energy_with_fermi_level_in_mid_gap_eV": 1.12, "growth_for_these_energies": {"favours_the_defect": "most", "chemical_potentials_from_elements_at_0_K_eV": {"H": -0.71}, "in_equilibrium_with": ["H₂ gas at 1000 K and 1 bar"]}}, "structure": {"cell": {"a": 6.34}, "sites": [["Bi", "4a", 0.3709, 0.3709, 0.3709], ["Rh", "4a", 0.0127, 0.0127, 0.0127], ["Se", "4a", 0.6219, 0.6219, 0.6219]], "relaxed_in": "r²SCAN", "starting_structure": "a calculated one from the Materials Project"}, "ground_state": {"method": "r²SCAN", "program": "our DFT code", "energy_above_hull_meV_per_atom": 0, "magnetic_order": "none"}, "notes_on_the_results": {"notes": ["Charges from +1 to −1 were calculated, in a supercell of 48 atoms whose images lie 11.0 Å apart. There, at one k-point, VASP relaxed twelve defect structures with PBEsol, and then, with r²SCAN, the best at each charge that the defect held. A relaxation stops, often at its first step in the second functional, once it is predicted to gain under 4 meV more in the first or 8 meV in the second, and that gain is counted. One that runs out of steps may have up to 50 meV left. The size correction (after Kumagai and Oba) uses a static permittivity of 35.", "Aligned by the mean electrostatic potential, HSE06's valence-band top lies 0.23 eV below r²SCAN's, and its conduction-band bottom 0.03 eV above r²SCAN's, whose gap is 0.44 eV with the supercell's settings. These values leave out spin–orbit coupling, which narrows the ground state's gap by 0.11 eV. Unless it is said below, a deep level stays put while those edges move, so its depth changes by that edge's shift.", "The level (+1/0) is shallow: no deeper state of its electron was found by a search that began in PBEsol, and a hydrogen-like model with a calculated band mass of 2.1 free-electron masses binds it by roughly 0.023 eV.", "At a charge of +1, it has 1 Rh at 1.57 Å."]}, "run_times": {"this_property": ["Our DFT code, HSE06 single point with band energies (12 atoms, 54 k-points, bands at 4 k-points): 3.2 min on 16 vCPUs (Intel Xeon).", "Our DFT code, HSE06 single point (12 atoms, 54 k-points): 29 s on 16 vCPUs (Intel Xeon).", "Our DFT code, r²SCAN single point with band energies (12 atoms, 5×5×5 k-mesh, bands at 4 k-points): 16 s on 4 vCPUs (Intel Xeon).", "Our DFT code, r²SCAN DFPT Γ-point phonons, permittivity and Born charges with their ground state (12 atoms, 250 k-points, 360-point k-mesh for the field's response in a reduced basis): 33 min on 16 vCPUs (Intel Xeon).", "pydefect, finite-size charge corrections, 12 runs: 2 s each on 4 vCPUs (AMD EPYC), summing to 24 s.", "Its runs, timed or not, include those on the perfect crystal, and any on an element, but not those behind its hull of competing phases."]}}